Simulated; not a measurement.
{"formula": "BeSiN2", "space_group": "Pna2_1", "property": "vacancy", "of": {"defect": "N vacancy", "site": ["N", "4a", 0.079, 0.6221, 0.374], "charge": 0}, "method": {"name": "r²SCAN supercell, relaxed in a fixed cell", "program": "dft", "known_error": "In 25 pure metals the vacancy's energy was 0.3 eV from the measured one on average and up to 1.1 eV off, and five vacancies other than O's in compounds with a gap were 0.2 to 1.1 eV too low; no alloy or metallic compound was checked, and of magnetic compounds only two oxides, whose O vacancies were 0.3 and 0.9 eV too high."}, "notes": ["It is in a supercell of 128 atoms that repeats every 11.0 Å.", "In the compound the chemical potential of N is at most its element's, and wherever it is lower, the vacancy costs less by as much.", "Only the neutral defect was calculated, though in a crystal with a gap a charged one may cost less.", "An element's sites are numbered in the order in which the structure lists them.", "The remaining notes are on the crystal's structure and ground state.", "The gap in r²SCAN is typically 20 to 30% too narrow, by our tests."], "structure": {"cell": {"a": 4.971, "b": 5.741, "c": 4.673}, "sites": [["Be", "4a", 0.083, 0.1252, 0], ["Si", "4a", 0.0851, 0.625, -0.0003], ["N", "4a", 0.0847, 0.1281, 0.3795], ["N", "4a", 0.079, 0.6221, 0.374]], "relaxed_in": "r²SCAN", "starting_structure": "a measured one from the Crystallography Open Database"}, "values": {"formation_energy_with_its_atom_put_in_its_element_eV": 6.34, "the_same_with_no_atom_moved_eV": 6.76, "element_as": "N₂ molecules", "change_of_net_moment_muB": 1.0}, "ground_state": {"method": "r²SCAN", "program": "dft", "energy_above_hull_meV_per_atom": 0, "magnetic_order": "none"}, "notes_on_the_results": {"notes": ["Of the sites that DFT relaxed, the cheapest is N2.", "Relaxing moves the nearest atoms: 2 Si by up to 0.18 Å inwards; 2 Be by 0.17 Å outwards on average.", "The crystal's gap in r²SCAN is 5.80 eV, and the vacancy leaves 1.0 electrons in it, about 0.4 eV above the valence band, and 1.0 electrons in it, about 3.6 eV above the valence band, and 2.0 empty states in it, about 5.0 eV above the valence band (from 4.7 to 5.3 eV in this cell), and 2.0 empty states in it, about 5.4 eV above the valence band. Further empty levels lie down to about 0.2 eV under the conduction band, and further filled levels lie up to about 0.1 eV above the valence band.", "A learned potential (PET-OMat) gave DFT its first guesses, and found no other low minimum by pushing the atoms around this vacancy. Also relaxed: N1, 0.02 eV higher (its largest move is Be's 0.26 Å and its highest filled level lies about 3.6 eV above the valence band)."]}, "run_times": {"this_property": ["The learned potential PET-OMat, relaxations of a supercell with a vacancy (127 atoms, 2 defect positions): 76 s on 16 vCPUs (AMD EPYC).", "r²SCAN relaxation in a fixed cell, 5 runs (9 k-points): from 96 s (128 atoms, 4 steps) to 8.0 min (127 atoms, spin-polarised, 4 steps) on 16 vCPUs, summing to 24 min.", "r²SCAN single point, 8 runs (127 atoms, spin-polarised): from 75 s to 3.2 min (both of those: 9 k-points) on 16 vCPUs, summing to 18 min.", "r²SCAN single point, 2 runs (16 atoms): 5 s (72 k-points) and 7 s (128 k-points) on 4 vCPUs (AMD EPYC).", "Together these used 11 vCPU-hours.", "Its runs, timed or not, include those on the perfect crystal, but not any shared ones behind its element's energy."]}}